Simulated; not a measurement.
{"formula": "Y8SnAs3Te4", "space_group": "R-3m", "property": "Bader charges", "method": {"name": "r²SCAN+rVV10, with Bader's analysis of the density", "program": "our DFT code", "known_error": "In our tests on over 100 crystals, our DFT code's and VASP's mean charges of an element differed by 0.01 e in the median, and by about 0.3 e at most, in perchlorates, where our DFT code's match a calculation with all the electrons."}, "notes": ["A Bader charge is not an oxidation state: in a salt it's usually smaller, and in an alloy it also counts how the atoms share the space.", "Our own script averages the atoms' charges, and gives any maximum of the density on a bond between two like atoms of a non-metal or metalloid to those atoms.", "Electrons between the atoms, as in an electride, count as an atom's unless the density has a maximum there.", "The values leave out spin–orbit coupling."], "values": {"mean_charges_e": {"Y": 1.72, "Sn": -2.02, "As": -1.99, "Te": -1.45}, "mean_basin_volumes_Å3": {"Y": 16.5, "Sn": 39.8, "As": 34.8, "Te": 40.5}}, "structure": {"cell": {"a": 8.482, "c": 21.121}, "sites": [["Y", "6c", 0, 0, 0.2602], ["Y", "18h", 0.163, 0.837, 0.5917], ["Sn", "3a", 0, 0, 0], ["As", "9e", 0.5, 0, 0], ["Te", "3b", 0, 0, 0.5], ["Te", "9d", 0.5, 0, 0.5]], "relaxed_in": "r²SCAN+rVV10", "starting_structure": "a calculated one from the Alexandria database"}, "ground_state": {"method": "r²SCAN+rVV10", "program": "our DFT code", "energy_above_hull_meV_per_atom": 18, "magnetic_order": "none"}, "run_times": {"this_property": ["Our DFT code, r²SCAN+rVV10 single point with Bader charges (16 atoms, 8×8×8 k-mesh): 31 s on 16 vCPUs (Intel Xeon)."]}}